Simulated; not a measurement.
{"title": "the first reaction of H• near the Si–Si back bond of (*Si)₂(*SiF)SiF, on Si(100)-(2×1), with one F on each dimer atom", "sort": "an etchant's first reaction at a bond", "process": "chemical etching, by neutral molecules or atoms in a vacuum, with no ions, light or solvent", "equation": "the surface + H(g) → H (on its neighbour Si41), with the surface's Si37–Si41 parted", "notation": "A star marks an atom that is bound to the rest of the solid, a dot a dangling bond, and (g) one molecule or atom in the gas.", "surface": "Si(100)-(2×1), with one F on each dimer atom.", "molecules": ["H, hydrogen atom"], "method": {"slab": "The slab was cut from the bulk crystal, with 7 atomic layers and an H-capped back. The lowest 2 layers and their H are held. For this record DFT relaxed all but the 32 held atoms of the slab's 80 (Si₅₆H₁₆F₈), in a periodic cell of 10.87 by 10.87 Å at 90° (1.18 nm²) that is 25 Å high.", "dft": "Plane-wave PAW DFT, with a cutoff of 570 eV (around which the plane waves fade out), a 2×2 mesh of k-points shifted from Γ by 0.5 and 0.5 of a step, Gaussian smearing of 0.01 eV and a dipole correction. Each gas is one molecule in a box, at the same cutoff. Structures were converged on r²SCAN+rVV10's own forces, to 0.03 eV/Å unless a doubt says otherwise, by our optimiser, in which a learned potential only chooses the next point. Each energy is then a single point with a search for lower electronic states, magnetic ones included. The values in HSE06-D3(BJ), rev-vdW-DF2 and RPBE are such single points on r²SCAN+rVV10's structures, and not those methods' own minima or saddles. RPBE has no dispersion term, so can put a state that dispersion binds, as it does a large adsorbed molecule, far too high.", "search": "Paths were searched with the potential PET-MAD (PET-MAD-S 1.6, learned from r²SCAN without spin), with D3(BJ) added. From 3 choices of reacting atoms it relaxed 80 poses with the bonds half made, tried to climb from 4 of them to saddles, and drove the bonds from 10 other starts, and found 5 paths, repeats included. The choices were of these sorts: at the reacting atom; at its neighbour. One of the lowest paths was then tried in DFT. A lower path, or another reaction altogether, may exist. Any barrier between the gas and the path's start wasn't searched for in DFT. Beside those counts, a second search from 23 new starts, with another learned potential, offered DFT no further path. Paths that begin after some other reaction were refused.", "clusters": "A value “on a cluster” is the slab's in HSE06-D3(BJ), plus the named method's less HSE06-D3(BJ)'s on H19Si10, which is cut from each structure around the reacting atoms, with H on its 18 cut bonds. A gas is its own cluster. Those runs are the DFT code's, all-electron and scalar-relativistic, with the functionals in x2c-TZVPPall with added diffuse functions, and with no counterpoise correction. CCSD(T) is on restricted Hartree–Fock orbitals, with a frozen core and frozen natural orbitals, in x2c-TZVPPall, and MP2 adds the step to x2c-QZVPPall with diffuse functions, without extrapolating. Whatever the cluster leaves out, such as most of a molecule's binding by dispersion, stays the hybrid's. As a test of the cut, the change from r²SCAN+rVV10 to HSE06-D3(BJ) in the reaction energy differs by 0.00 eV between cluster and slab, or 0% of that value.", "zero_point_terms": "They are harmonic, from the vibrations of 6 atoms at and around the reacting bonds, with all the others held.", "warnings": "The optimiser's points go through the program's interface for dynamics, which can warn of a trajectory's energy whenever the search jumps to an unrelated structure. A real change of electronic state at a given structure shows against its single point, and is then listed as a doubt."}, "known_errors": ["For five abstractions of H from silanes and germane by H or Br atoms in the gas, whose measured activation energies are 0.03 to 0.22 eV, r²SCAN+rVV10 and HSE06-D3(BJ) gave no barrier, and CCSD(T) on r²SCAN+rVV10's paths was 67% too low, so all missed our mark. The highest step of one atom's removal didn't predict the measured activation energies of eight whole etches of Si and SiO₂, and missed our mark. Three of those, all by halogens or their atoms, had a stage for which no path to a stable product was found, and the other five were off by 0.8 eV on average (about 80%).", "In a random 44 steps with a whole barrier, a harder search from another seed moved that by a mean 0.04 eV (3%), and lowered no highest saddle by over 0.05 eV, but in two it found only a barrier 0.3 or 0.5 eV (5 or 48%) higher. Of eight with a partial or stray path, it lowered one by 1.05 eV (75% of those barriers' mean). Of 11 with no barrier, it gave a saddle in one. ", "Energies are electronic ones, extrapolated to no smearing, with no zero-point, thermal or entropy terms and no spin–orbit coupling. They hold for this slab and coverage, and the slab's size wasn't varied for this case.", "Only this bond was searched, so the etchant may react more easily at another. "], "doubts": ["Semilocal DFT spreads an unpaired electron too widely, which usually lowers a radical's barriers, and can remove them.", "Some of these results are doubtful; see the notes after them."], "reacting_bonds": {"mechanism_searched": "A search for the cleavage of just this bond found no path from the whole etchant and surface. So this one asked only for the radical's binding to either of its atoms, and the equation tells what followed. A further try then did find a path for that cleavage, which has a record of its own.", "how_the_search_began": "at its neighbour", "bonds_to_form": ["Si41–H81"]}, "outcome": "No barrier was found along this path. DFT followed it downhill to the reacted state. It starts 0.04 eV below the reactants apart, with the gas's nearest atom 2.7 Å from one of the surface's.", "values": [{"quantity": "barrier from the path's start to its end", "definition": "No saddle was found, in r²SCAN+rVV10. The other methods didn't test that.", "eV": {"r²SCAN+rVV10": 0.0}}, {"quantity": "reaction energy", "definition": "The energy of the path's end less that of the reactants apart. It's negative where the step releases energy. The product is the minimum in which this path ends, and may not be the lowest.", "eV": {"r²SCAN+rVV10": -1.03, "CCSD(T) on a cluster": -0.87, "HSE06-D3(BJ)": -0.93, "rev-vdW-DF2": -1.12, "RPBE": -0.86, "ωB97M-V on a cluster": -0.93}, "agreement": "The slab's 3 methods with dispersion agree on the sign, and span 0.19 eV, or 18% of r²SCAN+rVV10's value. RPBE, without dispersion, has the same sign as r²SCAN+rVV10.", "zero_point_term_to_add_eV": {"r²SCAN+rVV10": 0.18}}], "notes": ["HSE06-D3(BJ)'s values, and those on a cluster that build on them, are less sure, since the program warned of the path's end (dispersion reference change)."], "states": {"about": "All of these are r²SCAN+rVV10's, unless a key names another method. An atom's number is its place in the cell, and a bonded neighbour is any atom within about 1.3 times the sum of the covalent radii, which at a saddle can be a mere contact. Energies count from the surface before the step, with any arriving gas far away. Stiff vibrations are the harmonic ones above 1300 cm⁻¹, of the atoms around the reacting bonds alone. Bader's charges are left out where their basins were doubtful, and on a slab with covalent bonds between like atoms, where their signs can mislead. Löwdin's are on another scale, and are too positive by the electrons that their orbitals miss, as their mean shows. Atoms' moments are Hirshfeld's. A slab's gap and edges are those of the whole thin slab at its k-points, surface states and underside included, so they aren't the material's own. Those points omit Γ, so they can overstate even the slab's gap, and serve only to compare states. The dipole is the whole cell's, and is positive where its positive end is on top.", "in_order": [{"state": "the surface before the step", "is": "a minimum", "bonded_neighbours_Å": {"Si41": "Si50 2.35, Si49 2.35, Si37 2.36, Si34 2.37"}, "loewdin_charges_e": {"Si41": -0.06, "mean of all atoms": 0.04}, "gap_eV": {"r²SCAN+rVV10": 1.42, "HSE06-D3(BJ)": 1.88}, "band_edges_from_the_vacuum_eV": {"r²SCAN+rVV10": {"highest_filled": -6.74, "lowest_empty": -5.32}, "HSE06-D3(BJ)": {"highest_filled": -7.12, "lowest_empty": -5.24}}, "dipole_e_Å": -1.01}, {"state": "the arriving gas", "is": "an atom of H", "bonded_neighbours_Å": {"H81": "none"}, "loewdin_charges_e": {"H81": 0.0, "mean of all atoms": 0.0}, "moments_muB": {"molecule": 1.0, "H81": 1.0}}, {"state": "the path's start", "is": "no minimum, but the point from which DFT's free relaxation began, as the potential's search placed it", "energy_eV": -0.04, "lengths_Å": {"Si41–H81": 4.35}}, {"state": "the path's end", "is": "a minimum", "energy_eV": -1.03, "lengths_Å": {"Si41–H81": 1.52}, "stiff_vibrations_per_cm": [2007], "bonded_neighbours_Å": {"Si41": "H81 1.52, Si49 2.37, Si50 2.37, Si34 2.40", "H81": "Si41 1.52"}, "loewdin_charges_e": {"Si41": 0.01, "H81": -0.04, "mean of all atoms": 0.04}, "moments_muB": {"cell": 1.0, "Si37": 0.41}, "gap_eV": {"r²SCAN+rVV10": 0.75, "HSE06-D3(BJ)": 1.05}, "dipole_e_Å": -1.07, "other_bonds_since_the_reactants": "Si37–Si41 parted"}]}, "structures": {"about": "Positions in Å of the reacting groups and the atoms that hold them, with the vacuum along +z. The minima and saddles are r²SCAN+rVV10's. The slab is periodic in its plane, so two bonded atoms may be printed a cell apart.", "the path's start": "Si34 2.72 8.15 12.46; Si37 5.44 5.44 12.26; Si41 4.14 6.74 13.74; Si49 3.22 4.92 14.93; Si50 5.95 7.65 14.93; H81 3.38 7.56 17.94", "the path's end": "Si34 2.73 8.14 12.47; Si37 5.47 5.41 12.24; Si41 3.83 7.04 14.29; Si49 3.20 4.87 14.99; Si50 6.00 7.67 14.99; H81 3.09 7.78 15.40"}, "notes_on_the_results": {"doubts": ["By the path's end, Si37–Si41 parted too. The search didn't ask for that, and the energies include it."]}, "run_times": ["search for the step's paths with the learned potential PET-MAD and D3(BJ), 2 runs (81 atoms): 1,522 to 4,200 s each on 16 vCPUs (AMD EPYC).", "starts for a second search with the learned potential PET-MAD and D3(BJ), 2 runs (81 atoms): 129 to 256 s each on 8 vCPUs (AMD EPYC).", "searches for saddles and their ends with a learned potential, and not DFT, 2 runs (81 atoms): 6 to 35 s each on one shared H100.", "search for the lowest product with the learned potential PET-MAD and D3(BJ) (81 atoms): 196 s on 16 vCPUs (AMD EPYC).", "r²SCAN+rVV10 relaxation, with the learned potential PET-MAD choosing the steps, 4 runs (80 to 81 atoms): 30 to 248 s each on 16 vCPUs (AMD EPYC).", "r²SCAN+rVV10 single point, with a search for lower electronic states, 8 runs (80 to 81 atoms): 48 to 739 s each on 16 vCPUs (AMD EPYC, Intel Xeon).", "r²SCAN+rVV10 relaxation of a molecule in the DFT code, with the learned potential PET-MAD choosing the steps (1 atoms): 28 s on 8 vCPUs (AMD EPYC).", "r²SCAN+rVV10 single point of a molecule in the DFT code, with a search for lower electronic states (1 atoms): 33 s on 8 vCPUs (AMD EPYC).", "r²SCAN+rVV10 search for saddles and their ends in the DFT code, with the learned potential PET-MAD choosing the steps (81 atoms): 342 s on 16 vCPUs (AMD EPYC).", "rev-vdW-DF2 single point of a molecule in the DFT code, with a search for lower electronic states (1 atoms): 14 s on 8 vCPUs (AMD EPYC).", "RPBE single point of a molecule in the DFT code, with a search for lower electronic states (1 atoms): 9 s on 8 vCPUs (AMD EPYC).", "HSE06-D3(BJ) single point of a molecule in the DFT code, with a search for lower electronic states (1 atoms): 10 s on 8 vCPUs (AMD EPYC).", "rev-vdW-DF2 single point, with a search for lower electronic states, 3 runs (80 to 81 atoms): 40 to 163 s each on 16 vCPUs (AMD EPYC, Intel Xeon).", "RPBE single point, with a search for lower electronic states, 3 runs (80 to 81 atoms): 32 to 88 s each on 16 vCPUs (AMD EPYC).", "HSE06-D3(BJ) single point, with a search for lower electronic states, 2 runs (80 to 81 atoms): 16 to 18 s each on one H200.", "r²SCAN+rVV10 force constants by finite differences in the DFT code, 4 runs (80 to 81 atoms): 225 to 1,347 s each on 16 vCPUs (AMD EPYC).", "r²SCAN+rVV10 force constants by finite differences in the DFT code (1 atoms): 32 s on 8 vCPUs (AMD EPYC).", "single points of a molecule or a capped cluster in HSE06-D3(BJ), ωB97M-V, r²SCAN+rVV10, in a triple-zeta basis, in the DFT code, 5 runs (1 to 29 atoms): 4 to 116 s each on 8 vCPUs (AMD EPYC, Intel Xeon).", "CCSD(T) of a molecule or a capped cluster in a triple-zeta basis, with MP2 in a quadruple-zeta one, in the DFT code, 4 runs (25 to 29 atoms): 208 to 1,252 s each on 32 vCPUs (AMD EPYC, AMD EPYC 9755, Intel Xeon).", "CCSD(T) of a molecule or a capped cluster in a triple-zeta basis, with MP2 in a quadruple-zeta one, in the DFT code (1 atoms): 3 s on 8 vCPUs (AMD EPYC).", "search for open lines to the bond with the learned potential PET-MAD and D3(BJ) (81 atoms): 238 s on 16 vCPUs (Intel Xeon).", "r²SCAN+rVV10 search for a direct attack in the DFT code, with the learned potential PET-MAD choosing the steps, 5 runs (81 atoms): 735 to 3,341 s each on 16 vCPUs (AMD EPYC, Intel Xeon).", "first guesses at the step's saddles with the learned potential PET-MAD and D3(BJ) (81 atoms): 194 s on 16 vCPUs (AMD EPYC).", "relaxations with a learned potential, and not DFT (81 atoms): 18 s on one shared H100.", "checks of the proposed structures with the learned potential PET-MAD and D3(BJ) (81 atoms): 20 s on 8 vCPUs (Intel Xeon).", "search for an intact product with the learned potential PET-MAD and D3(BJ) (81 atoms): 382 s on 16 vCPUs (AMD EPYC).", "HSE06-D3(BJ) single point, with a search for lower electronic states (81 atoms): 859 s on 16 vCPUs (Intel Xeon)."]}